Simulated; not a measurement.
{"title": "Electromigration barriers: the Ru vacancy on RuAl(100)", "crystal": {"formula": "RuAl", "structure": "CsCl type", "space group": "Pm-3m (221)", "r²SCAN conventional cell's edges in Å, and its angles": [2.983, 2.983, 2.983, 90.0, 90.0, 90.0]}, "face": "An ideal cut, bare and relaxed, with no search for a reconstruction or segregation. It has Al outermost. Of this plane's 2 ideal cuts it's the lowest in r²SCAN, at the exact composition. Those cuts are all between whole layers. A face with only part of its top layer wasn't among them, and can be lower.", "method": "Plane-wave PAW DFT, in a periodic slab of 112 atoms, 8.7 Å thick, with its lowest layers held, about 15 Å of vacuum and a dipole correction, at the perfect crystal's lattice at 0 K, with no spin–orbit coupling or zero-point energy. The learned potential PET-MAD proposed the starting structures, and gives none of the values. Structures and vibrations are r²SCAN's, without spin, with 0.25 eV of Gaussian smearing and k-points about 0.19 Å⁻¹ apart. Energies are single points on an interpolated mesh that is twice as fine, extrapolated from 0.15 eV of smearing to none, each with a search for lower electronic and magnetic states at 0.26 Å⁻¹. PBEsol and RPBE take those structures, scaled to their own volumes of the crystal. The smooth cutoff's middle is 450 eV in r²SCAN and 360 eV in the others.", "lab_check": "This method missed its lab check. The main method differed from 11 measured barriers of a metal's own adatom, on faces of Al, Cu, Ir, Rh and W, by 22% on average (9 too high), and gave no value for 1 more. Our limit for passing is 20%. Vacancies, formation energies and compounds' faces are unchecked.", "our_tests": "In r²SCAN, on pure metals, larger slabs moved 47 defects' easiest barriers on average by 5% of their mean size (0.29 eV at most, and 8 by over 10%), their formation energies by 10% (0.22 eV, and 22), and 39 activation energies by 4% (0.28 eV, and 7). Denser k-points moved barriers and activation energies by under 1% on average, and δD's prefactor by up to twofold. Compounds' faces weren't tested so. A search can miss a lower form or route. ", "about": "As this defect travels it carries 1 Ru atom the other way. A migration barrier is the highest saddle of the lowest route found on which the defect advances without end, over the lowest form that has the same atoms, which needn't lie on that route. How much it carries depends on its number too, so the activation energy adds its formation energy, with atoms taken from or given to the bulk. That is an effective energy at 300 °C, with the chemical potentials that the bulk's single defects set at the exact composition. δD is its number per area in equilibrium, with its vibrations' entropy, times its diffusion coefficient and an atom's volume, on a terrace with no steps or thermal expansion. Neither δD nor the activation energy is given where it forms for under 0.15 eV in this slab, since a face with so cheap a defect wouldn't stay as it was cut. Rates are from classical harmonic transition-state theory, with the forms in equilibrium with each other, and are poor for barriers under about 0.15 eV. All methods use r²SCAN's vibrations of all the free atoms, in which any mode under 0.9 THz counts as that, but for a saddle's unstable one. Diffusion is that of a walk on the listed hops. A hop with no prefactor of its own takes that of r²SCAN's limiting one, and a form with no vibrations of its own takes the entropy of r²SCAN's lowest. The walk's count of parallel paths can be threefold off. The temperatures stand for a working chip, an accelerated test and the hottest step in making its wiring, at zero pressure. The current's force isn't calculated here. Lengths are in Å, volumes in Å³, charges in e and moments in μB. Bader charges are rough, and are left out where the program found their basins unstable.", "search": {"about": "The potential tried hops of near atoms of either element into an empty site, and of two in a chain where one alone fell back. The defect had to stay within about 5 Å across, with at most three further misplaced atoms or empty sites, and no deeper than 1.6 Å. It sought no saddle over 7 eV. r²SCAN screened the likely hops by single points, and refined the lowest routes by climbing-image elastic bands.", "on the potential": {"forms": 6, "elastic bands": 23}, "in r²SCAN": {"single points": 2, "relaxations": 1, "elastic bands": 1}}, "supercell": [[11.9321, 0.0, 0.0], [0.0, 11.9321, 0.0], [0.0, 0.0, 24.0]], "top layers of the clean face, in r²SCAN": {"Al": {"mean Bader charge": 1.74}, "Ru": {"mean Bader charge": -2.74}}, "forms, with energies over each method's lowest": [{"form": 1, "energy, eV": {"r²SCAN": 0.0, "PBEsol": 0.0, "RPBE": 0.0}, "in r²SCAN": {"parts": [{"part": "Ru vacancy", "site's depth under the top": 1.2, "neighbours": {"Al": "4 at 2.31, 4 at 2.64", "Ru": "4 at 2.96, 1 at 3.05"}, "neighbours in the perfect cell": {"Al": "4 at 2.44, 4 at 2.63", "Ru": "4 at 2.98, 1 at 3.04"}, "neighbours' mean Bader charges": {"Al": 1.84, "Ru": -2.94}}], "structure": {"elements, in order": "Al32Ru16Al32Ru31", "positions": [[1.4915, 1.4915, 6.5], [1.4915, 1.4915, 9.483], [1.4915, 4.4745, 6.5], [1.4915, 4.4745, 9.483], [1.4915, 7.4576, 6.5], [1.4915, 7.4576, 9.483], [1.4915, 10.4406, 6.5], [1.4915, 10.4406, 9.483], [4.4745, 1.4915, 6.5], [4.4745, 1.4915, 9.483], [4.4745, 4.4745, 6.5], [4.4745, 4.4745, 9.483], [4.4745, 7.4576, 6.5], [4.4745, 7.4576, 9.483], [4.4745, 10.4406, 6.5], [4.4745, 10.4406, 9.483], [7.4576, 1.4915, 6.5], [7.4576, 1.4915, 9.483], [7.4576, 4.4745, 6.5], [7.4576, 4.4745, 9.483], [7.4576, 7.4576, 6.5], [7.4576, 7.4576, 9.483], [7.4576, 10.4406, 6.5], [7.4576, 10.4406, 9.483], [10.4406, 1.4915, 6.5], [10.4406, 1.4915, 9.483], [10.4406, 4.4745, 6.5], [10.4406, 4.4745, 9.483], [10.4406, 7.4576, 6.5], [10.4406, 7.4576, 9.483], [10.4406, 10.4406, 6.5], [10.4406, 10.4406, 9.483], [0.0, 0.0, 7.9915], [0.0, 2.983, 7.9915], [0.0, 5.9661, 7.9915], [0.0, 8.9491, 7.9915], [2.983, 0.0, 7.9915], [2.983, 2.983, 7.9915], [2.983, 5.9661, 7.9915], [2.983, 8.9491, 7.9915], [5.9661, 0.0, 7.9915], [5.9661, 2.983, 7.9915], [5.9661, 5.9661, 7.9915], [5.9661, 8.9491, 7.9915], [8.9491, 0.0, 7.9915], [8.9491, 2.983, 7.9915], [8.9491, 5.9661, 7.9915], [8.9491, 8.9491, 7.9915], [1.4961, 1.4959, 12.4205], [1.4076, 1.4078, 15.1775], [1.5037, 4.4763, 12.432], [1.4946, 4.4698, 15.2376], [1.5036, 7.4558, 12.432], [1.4948, 7.4622, 15.2376], [1.4961, 10.4362, 12.4205], [1.4076, 10.5242, 15.1776], [4.4763, 1.5036, 12.432], [4.4699, 1.4946, 15.2376], [4.472, 4.4721, 12.4462], [4.4599, 4.4599, 15.2315], [4.472, 7.46, 12.4462], [4.4599, 7.4722, 15.2314], [4.4763, 10.4285, 12.432], [4.47, 10.4374, 15.2376], [7.4558, 1.5036, 12.4319], [7.4621, 1.4947, 15.2376], [7.46, 4.4721, 12.4461], [7.472, 4.46, 15.2315], [7.46, 7.46, 12.4461], [7.4721, 7.4721, 15.2315], [7.4558, 10.4285, 12.4319], [7.4621, 10.4374, 15.2376], [10.436, 1.4961, 12.4205], [10.5242, 1.4078, 15.1776], [10.4285, 4.4763, 12.4319], [10.4373, 4.47, 15.2377], [10.4285, 7.4557, 12.4319], [10.4374, 7.4621, 15.2377], [10.436, 10.436, 12.4205], [10.5243, 10.5243, 15.1777], [-0.0001, 0.0, 10.9559], [0.0001, 2.9734, 10.992], [-0.0001, 2.9603, 14.0028], [0.0, 5.966, 10.9757], [0.0, 5.966, 14.0061], [0.0, 8.9587, 10.992], [-0.0001, 8.9718, 14.0028], [2.9734, 0.0, 10.9919], [2.9603, -0.0001, 14.0032], [2.988, 2.988, 10.962], [2.9629, 2.9629, 14.0058], [2.987, 5.966, 10.9682], [2.9785, 5.966, 13.9991], [2.988, 8.9441, 10.962], [2.9629, 8.9692, 14.0058], [5.9661, 0.0, 10.9757], [5.9661, 0.0, 14.0059], [5.966, 2.987, 10.9683], [5.966, 2.9785, 13.9991], [5.9661, 5.966, 10.9773], [5.966, 5.966, 14.0255], [5.966, 8.9451, 10.9683], [5.966, 8.9536, 13.9992], [8.9587, 0.0, 10.992], [8.9718, 0.0, 14.0028], [8.9441, 2.988, 10.962], [8.9691, 2.963, 14.0059], [8.9451, 5.9661, 10.9682], [8.9535, 5.9661, 13.999], [8.9441, 8.9441, 10.962], [8.9691, 8.9691, 14.0059]]}}}], "hops, with energies likewise": [{"hop": 1, "from form": 1, "to form": 1, "moves": ["Ru goes 2.94 Å, from Ru's site to Ru's site"], "saddle, eV": {"r²SCAN": 2.56, "PBEsol": 2.56, "RPBE": 2.34}, "r²SCAN Vineyard prefactor from form 1, THz": 24.0}], "directions": {"in any direction": {"the hops in one period of r²SCAN's route, each in some orientation and sense": [1], "limiting hop": {"r²SCAN": 1, "PBEsol": 1, "RPBE": 1}, "migration barrier, eV": {"r²SCAN": 2.56, "PBEsol": 2.56, "RPBE": 2.34, "spread": "0.22 eV, or 9% of their mean size"}, "activation energy, with its formation, eV": {"r²SCAN": 4.15, "PBEsol": 4.06, "RPBE": 3.71, "spread": "0.45 eV, or 11% of their mean size"}, "rates": {"r²SCAN unstable mode, i THz": 2.9, "r²SCAN Vineyard prefactor from form 1, in the fixed cell, THz": 24.0, "log10 of the passages over one such saddle each way, per second, over the number of defects in the lowest form": {"100 °C": {"r²SCAN": -21.2, "PBEsol": -21.2, "RPBE": -18.3, "spread": 2.9}, "300 °C": {"r²SCAN": -9.1, "PBEsol": -9.1, "RPBE": -7.2, "spread": 1.9}, "400 °C": {"r²SCAN": -5.8, "PBEsol": -5.8, "RPBE": -4.2}}}, "log10 of the defect's own diffusion coefficient at 300 °C, in cm²/s": {"r²SCAN": -24.2, "PBEsol": -24.2, "RPBE": -22.3}, "log10 of δD, in cm³/s": {"100 °C": {"r²SCAN": -64.2, "PBEsol": -62.9, "RPBE": -58.1, "spread": 6.1}, "300 °C": {"r²SCAN": -44.6, "PBEsol": -43.7, "RPBE": -40.7, "spread": 3.9}, "400 °C": {"r²SCAN": -39.2, "PBEsol": -38.4, "RPBE": -35.8, "spread": 3.4}}, "limiting saddle, in r²SCAN": {"moving atoms": [{"element": "Ru", "off the straight line": 0.08, "neighbours": {"Al": "2 at 2.36, 2 at 2.43"}, "Bader charge": -1.75}], "structure": {"elements, in order": "Al32Ru16Al32Ru31", "positions": [[1.4915, 1.4915, 6.5], [1.4915, 1.4915, 9.483], [1.4915, 4.4745, 6.5], [1.4915, 4.4745, 9.483], [1.4915, 7.4576, 6.5], [1.4915, 7.4576, 9.483], [1.4915, 10.4406, 6.5], [1.4915, 10.4406, 9.483], [4.4745, 1.4915, 6.5], [4.4745, 1.4915, 9.483], [4.4745, 4.4745, 6.5], [4.4745, 4.4745, 9.483], [4.4745, 7.4576, 6.5], [4.4745, 7.4576, 9.483], [4.4745, 10.4406, 6.5], [4.4745, 10.4406, 9.483], [7.4576, 1.4915, 6.5], [7.4576, 1.4915, 9.483], [7.4576, 4.4745, 6.5], [7.4576, 4.4745, 9.483], [7.4576, 7.4576, 6.5], [7.4576, 7.4576, 9.483], [7.4576, 10.4406, 6.5], [7.4576, 10.4406, 9.483], [10.4406, 1.4915, 6.5], [10.4406, 1.4915, 9.483], [10.4406, 4.4745, 6.5], [10.4406, 4.4745, 9.483], [10.4406, 7.4576, 6.5], [10.4406, 7.4576, 9.483], [10.4406, 10.4406, 6.5], [10.4406, 10.4406, 9.483], [0.0, 0.0, 7.9915], [0.0, 2.983, 7.9915], [0.0, 5.9661, 7.9915], [0.0, 8.9491, 7.9915], [2.983, 0.0, 7.9915], [2.983, 2.983, 7.9915], [2.983, 5.9661, 7.9915], [2.983, 8.9491, 7.9915], [5.9661, 0.0, 7.9915], [5.9661, 2.983, 7.9915], [5.9661, 5.9661, 7.9915], [5.9661, 8.9491, 7.9915], [8.9491, 0.0, 7.9915], [8.9491, 2.983, 7.9915], [8.9491, 5.9661, 7.9915], [8.9491, 8.9491, 7.9915], [1.4812, 1.5063, 12.4097], [1.3438, 1.3638, 15.1365], [1.4995, 4.4711, 12.4483], [1.5087, 4.4576, 15.2327], [1.4995, 7.461, 12.4483], [1.5087, 7.4745, 15.2328], [1.4812, 10.4259, 12.4097], [1.344, 10.5682, 15.1366], [4.4745, 1.5166, 12.4252], [4.4745, 1.4901, 15.235], [4.4745, 4.4585, 12.4548], [4.4745, 4.4304, 15.2288], [4.4745, 7.4737, 12.4548], [4.4745, 7.5017, 15.2288], [4.4745, 10.4155, 12.4252], [4.4745, 10.442, 15.235], [7.4678, 1.5062, 12.4098], [7.6051, 1.3639, 15.1366], [7.4495, 4.4711, 12.4483], [7.4403, 4.4576, 15.2327], [7.4496, 7.461, 12.4483], [7.4403, 7.4745, 15.2327], [7.4678, 10.4259, 12.4097], [7.6051, 10.5682, 15.1366], [10.4406, 1.6559, 12.3121], [10.4405, 1.7872, 15.6329], [10.4406, 4.4947, 12.4225], [10.4406, 4.5341, 15.264], [10.4406, 7.4374, 12.4225], [10.4406, 7.398, 15.264], [10.4406, 10.2762, 12.3121], [10.4406, 10.145, 15.6329], [-0.0423, 0.0, 11.0176], [0.0217, 3.008, 10.9569], [-0.0506, 2.9443, 14.0393], [0.0075, 5.9661, 10.977], [0.0169, 5.9661, 14.0165], [0.0217, 8.9241, 10.9569], [-0.0506, 8.9878, 14.0393], [2.9716, 0.0, 11.0043], [2.9469, 0.0, 14.0125], [2.9841, 2.9908, 10.9628], [2.9542, 2.9465, 14.0071], [2.9894, 5.9661, 10.979], [2.9915, 5.966, 14.0137], [2.984, 8.9414, 10.9629], [2.9542, 8.9855, 14.007], [5.9775, 0.0, 11.0043], [6.0021, 0.0, 14.0127], [5.965, 2.9908, 10.9628], [5.9948, 2.9466, 14.007], [5.9597, 5.9661, 10.979], [5.9575, 5.9661, 14.0137], [5.965, 8.9414, 10.9629], [5.9948, 8.9856, 14.007], [8.9914, 0.0, 11.0176], [10.4407, 0.0, 14.0843], [8.9274, 3.008, 10.9569], [8.9996, 2.9443, 14.0393], [8.9416, 5.9661, 10.977], [8.9322, 5.9661, 14.0165], [8.9274, 8.9241, 10.9569], [8.9996, 8.9879, 14.0394]]}}}}, "for reference, copper's vacancy on (111), calculated alike": {"migration barrier, eV": {"r²SCAN": 0.74, "PBEsol": 0.75, "RPBE": 0.63}, "activation energy, with its formation, eV": {"r²SCAN": 1.61, "PBEsol": 1.68, "RPBE": 1.35}}, "doubts": ["Some of these results are doubtful; see the notes after them."], "notes_on_the_results": {"doubts": ["Among the single defects, which set the chemical potentials: The search found other magnetic states, lower by up to 0.48 eV in r²SCAN, 0.15 eV in PBEsol and 0.24 eV in RPBE. Their energies are used, but their structures weren't relaxed again. r²SCAN tends to overstate metals' magnetism."]}, "run_times": ["r²SCAN relaxation of the crystal, and its stresses in each functional, in the DFT code (2 atoms): 25 s on 16 vCPUs (AMD EPYC).", "r²SCAN relaxation of the clean face in the DFT code (7 atoms): 7 s on 16 vCPUs (AMD EPYC).", "r²SCAN relaxation (112 atoms): 20 s on 16 vCPUs (AMD EPYC).", "r²SCAN single point, with a search for lower electronic states, in the DFT code (112 atoms): 374 s on 16 vCPUs (AMD EPYC).", "PBEsol single point, with a search for lower electronic states, in the DFT code (112 atoms): 215 s on 16 vCPUs (AMD EPYC).", "RPBE single point, with a search for lower electronic states, in the DFT code (112 atoms): 230 s on 16 vCPUs (AMD EPYC).", "r²SCAN vibrations in the DFT code, 2 runs (111 to 112 atoms): 18 to 97 s each on one H200.", "search for forms and paths on a learned potential (111 atoms): 493 s on 16 vCPUs (AMD EPYC).", "r²SCAN single points on proposed structures in the DFT code (111 atoms): 108 s on 16 vCPUs (AMD EPYC).", "r²SCAN relaxation (111 atoms): 9 s on one H200.", "r²SCAN climbing-image elastic band in the DFT code (111 atoms): 41 s on one H200.", "r²SCAN single point, with a search for lower electronic states, in the DFT code (111 atoms): 26 s on one H200.", "PBEsol single point, with a search for lower electronic states, in the DFT code (111 atoms): 17 s on one H100.", "RPBE single point, with a search for lower electronic states, in the DFT code, 2 runs (111 atoms): 20 to 23 s each on one H200.", "r²SCAN single point, with a search for lower electronic states, in the DFT code (111 atoms): 29 s on one H100.", "PBEsol single point, with a search for lower electronic states, in the DFT code (111 atoms): 15 s on one H200.", "r²SCAN vibrations in the DFT code (111 atoms): 215 s on one H100."]}